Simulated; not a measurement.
{"formula": "ScNbAs", "space_group": "Pnma", "property": "plasma frequency and Fermi velocity", "method": {"name": "r²SCAN", "program": "The DFT code and BoltzTraP2 26.3.1", "known_error": "In our tests on 28 metals, its plasma frequencies missed the measured ones by 13% in the median and were mostly too high, most of all in the magnets Fe and FeSn, at 1.7 and 2.6 times the measured."}, "notes": ["BoltzTraP2 interpolated the bands from 180 irreducible k-points. The sums over the Fermi surface are at 300 K, without spin–orbit coupling. The plasma frequency is Drude's, unscreened. All electrons are taken to have one mean free path λ, which isn't calculated. Correlations that make electrons heavier are left out."], "values": {"plasma_frequency_eV": 2.91, "rms_fermi_velocity_1e5_m_per_s": 3.77, "resistivity_times_mean_free_path_1e-16_ohm_m2": 22.4, "lowest_plasma_frequency_eV": 2.3, "highest_plasma_frequency_eV": 3.42, "resistivity_times_mean_free_path_along_best_axis_1e-16_ohm_m2": 15.4, "resistivity_times_mean_free_path_along_worst_axis_1e-16_ohm_m2": 38.1}, "structure": {"cell": {"a": 7.059, "b": 3.654, "c": 8.52}, "sites": [["Sc", "4c", 0.0462, 0.25, 0.1625], ["Nb", "4c", 0.1287, 0.25, 0.5551], ["As", "4c", 0.2512, 0.25, 0.8556]], "relaxed_in": "r²SCAN", "starting_structure": "a calculated one from the Alexandria database"}, "ground_state": {"method": "r²SCAN", "program": "dft", "energy_above_hull_meV_per_atom": 60, "magnetic_order": "none"}, "notes_on_the_results": {"notes": ["The plasma frequency is 3.42 eV along b, 2.91 along c and 2.30 along a, with a root mean square of 2.91. On their own k-mesh, these sums have 0.42 states per eV and atom at the Fermi level.", "The resistivity times λ is 15.4 × 10⁻¹⁶ Ω m² along b, 23.3 along c and 38.1 along a, with a harmonic mean of 22.4."]}, "run_times": {"this_property": ["r²SCAN single point with band energies, 3 runs (12 atoms, 192 k-points): from 11 s (bands at 75 k-points) to 18 s (bands at 180 k-points) on 16 vCPUs (AMD EPYC), summing to 45 s.", "BoltzTraP2, band interpolation and Boltzmann transport, 2 runs (12 atoms): 4 s (5 bands, 75 irreducible k-points) and 4 s (6 bands, 180 irreducible k-points) on 4 vCPUs (AMD EPYC).", "Together these used 13 vCPU-minutes."]}}